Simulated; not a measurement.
{"formula": "LiCo(CO3)(PO4)", "space_group": "P2_1", "property": "effective masses", "method": {"name": "r²SCAN+U without spin–orbit coupling or phonons, as the bare bands' conductivity masses, averaged over each edge's carriers at 300 K", "program": "The DFT code and BoltzTraP2 26.3.1"}, "notes": ["A carrier's mass is the harmonic mean over directions.", "The distance to the next band is the least at one k-point, among the states within 0.1 eV of the edge.", "The moments are held in their order, which a real crystal may have lost at 300 K. Another order, even of nearly the same energy, can halve or double a heavy mass.", "Values are capped at 50 mₑ. A heavier mass is only rough, and the interpolation's noise can make it far too light.", "These masses can depend strongly on the U, and with the same U two codes differed by a quarter in one of our tests. Real carriers in such a crystal may hop as small polarons, which are left out.", "The remaining notes are on the crystal's structure and ground state.", "In our tests on oxides, the gap in r²SCAN with a U missed measured ones by 0.5 eV on average, and was about as often too wide as too narrow.", "r²SCAN+U can choose the wrong magnetic order, or give one to a crystal that really has none."], "caution": "Some of these results are doubtful; see the notes after them.", "values": {"electron_mass_mₑ": 1.3, "electron_masses_by_direction_mₑ": {"along b": 0.44, "at 3° from a": 11, "at 3° from the normal to the ab plane": "over 50"}, "electron_density_of_states_mass_mₑ": 4.0, "effective_density_of_conduction_states_at_300_K_per_cm3": 2e+20, "distance_to_the_next_conduction_band_of_its_spin_eV": 0.07, "hole_mass_mₑ": 5.4, "hole_masses_by_direction_mₑ": {"along b": 2.1, "along a": 14, "normal to the ab plane": "over 50"}, "hole_density_of_states_mass_mₑ": 8.5, "effective_density_of_valence_states_at_300_K_per_cm3": 6.2e+20, "distance_to_the_next_valence_band_of_its_spin_eV": 0.06}, "structure": {"cell": {"a": 4.917, "b": 6.012, "c": 8.452, "beta": 93.79}, "sites": [["Li", "2a", 0.2216, 0, 0.276], ["Co", "2a", 0.2069, 0.2502, 0.8325], ["C", "2a", 0.2806, 0.2496, 0.5643], ["P", "2a", 0.2814, 0.7553, 0.9269], ["O", "2a", 0.0412, 0.2547, 0.623], ["O", "2a", 0.1407, 0.7651, 0.0824], ["O", "2a", 0.1815, 0.5593, 0.8201], ["O", "2a", 0.2067, 0.9507, 0.8141], ["O", "2a", 0.3277, 0.2261, 0.4259], ["O", "2a", 0.4089, 0.2401, 0.035], ["O", "2a", 0.4692, 0.2661, 0.683]], "relaxed_in": "r²SCAN+U (U = 2.3 eV on Co)", "starting_structure": "a calculated one from the Materials Project"}, "ground_state": {"method": "r²SCAN+U", "program": "dft", "energy_above_hull_meV_per_atom": 109, "magnetic_order": "antiferromagnetic"}, "notes_on_the_results": {"notes": ["Electrons: 0.44 mₑ along b, 10.7 at 3° from a and 65 at 3° from the normal to the ab plane, with a harmonic mean of 1.27. Their density-of-states mass, with all bands and valleys, is 3.97 mₑ. At the edge's own wavevector, the next band of its spin lies 0.17 eV higher. Among the states within 0.1 eV of the edge, that vertical distance falls to about 0.07 eV.", "Holes: 2.10 mₑ along b, 14.3 along a and 170 normal to the ab plane, with a harmonic mean of 5.45. Their density-of-states mass, with all bands and valleys, is 8.45 mₑ. At the edge's own wavevector, the next band of its spin lies 0.34 eV lower. Among the states within 0.1 eV of the edge, that vertical distance falls to about 0.06 eV.", "The gap of these bands, 1.43 eV, is well under HSE06's, 2.63, but HSE06 can overstate the gaps of such compounds, so either may be the nearer.", "The magnetic cell is twice as large as the crystal's primitive cell. That folds the bands, so the next band can be the same one, brought from another wavevector."], "on_the_method": {"known_error": "We have no test on magnets or on bands as narrow as its holes', whose masses depend strongly on the functional and the U, and whose real carriers often hop as small polarons."}}, "run_times": {"this_property": ["r²SCAN+U single point with band energies, 8 runs (44 atoms, 80 k-points, spin-polarised): from 2.3 min (bands at 1 k-point) to 8.9 min (bands at 301 k-points) on 16 vCPUs (Intel Xeon), summing to 49 min.", "BoltzTraP2, band interpolation and Boltzmann transport (44 atoms, 28 bands, 579 irreducible k-points): 8 s on 4 vCPUs (AMD EPYC).", "Together these used 13 vCPU-hours."]}}